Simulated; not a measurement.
{"title": "Hydrogen abstraction by a radical, on α-cristobalite SiO₂(101) with 4.9 single silanols per nm²: first GaMe₃ binds at O–H and loses Me as CH₄; and in this step the radical OH takes a hydrogen from the grafted group's Me", "sort": "hydrogen abstraction by a radical", "process": "Steps of this sort occur in a plasma's half-cycle of atomic layer deposition. These molecules and this surface are one of many combinations that were calculated for comparison, and need not be a working process.", "equation": "O–GaMe₂* + OH → O–GaMe(CH₂)* + H₂O", "notation": "A star marks what is bound to the surface. The atoms before a grafted atom count the surface's hydrogens that its ligands have taken, and it may be bonded to more. Me is methyl.", "surface": "α-cristobalite SiO₂(101) with 4.9 single silanols per nm², carrying the product of O–H* + GaMe₃ → O–GaMe₂* + CH₄. Its Ga atom is bonded to one O and one OH of the face's own", "molecules": ["GaMe₃, trimethylgallium (TMGa)", "OH, hydroxyl radical"], "series": [{"series": "on α-cristobalite SiO₂(101) with 4.9 single silanols per nm²: first MMe₃ binds at O–H and loses Me as CH₄; and in this step the radical OH takes a hydrogen from the grafted group's Me", "what_changes": "the central atom M", "here": "Ga"}, {"series": "on α-cristobalite SiO₂(101) with 4.9 single silanols per nm²: first GaL₃ binds at O–H and loses L as HL; and in this step the radical OH takes a hydrogen from the grafted group's L", "what_changes": "the ligand L", "here": "Me"}, {"series": "on α-cristobalite SiO₂(101) with 4.9 single silanols per nm²: first GaMe₃ binds at O–H and loses Me as CH₄; and in this step the radical R takes a hydrogen from the grafted group's Me", "what_changes": "the radical R", "here": "OH"}], "method": {"slab": "The slab was cut from the bulk crystal, with two sheets of tetrahedra. Its lowest layers are held at the bulk's places, and their cut bonds are capped with H. Its top was annealed with the learned potential PET-MAD-S 1.6, and r²SCAN+rVV10 then chose among several forms. The cell has r²SCAN+rVV10's own lattice constants. For this record DFT relaxed all but the 40 held atoms of the slab's 120 (GaSi₃₂C₂H₂₁O₆₄), in a periodic cell of 12.86 by 12.86 Å at 99° (1.63 nm²) that is 25 Å high. Any DFT that went into making the slab beforehand, as for its lattice constants, was done in our DFT code, another plane-wave PAW code.", "dft": "Plane-wave PAW DFT in VASP 6.6.1, with a cutoff of 500 eV, the Γ point alone, Gaussian smearing of 0.01 eV and a dipole correction. Each gas is one molecule in a box, at the same cutoff. The PAW datasets are VASP's C_GW_new, Ga_d, H_GW, O_GW_new and Si, whose projectors are applied in real space on slabs. Structures were converged on r²SCAN+rVV10's own forces, to 0.03 eV/Å unless a doubt says otherwise, by our optimiser, in which a learned potential only chooses the next point. Each energy is then a single point from a fresh start, with its total moment held at a whole number. Where a closed shell on a slab had orbitals that polarise easily, or a narrow gap, a start with opposed moments was tried too, and a triplet if that won, if the gap was narrow or, in r²SCAN+rVV10, if one atom had filled and empty levels close together. A molecule with a small gap was tried at other total moments. Other methods began from r²SCAN+rVV10's moments, and on a slab kept an open shell's total. The lowest state is given, and that search can miss a lower one. The values in HSE06-D3(BJ), rev-vdW-DF2 and RPBE are such single points on r²SCAN+rVV10's structures, and not those methods' own minima or saddles. RPBE has no dispersion term, so can put a state that dispersion binds, as it does a large adsorbed molecule, far too high. Short launches in RPBE start each run, seed its spins, and print the charges of r²SCAN+rVV10's orbitals, which they then hold still. Their energies and forces, of which VASP can warn, aren't used.", "search": "The radical was set down by rule at the 2 most open sites, and the path was sought in DFT from there, with no wider search. Each saddle has a negative curvature in DFT, and was followed down on both sides. Another path, or another reaction altogether, may exist.", "zero_point_terms": "They are harmonic, from the vibrations of 7 atoms at and around the reacting bonds, with all the others held. Each is for r²SCAN+rVV10's own states, and needn't suit a method whose value is between others. DFT's are from central differences of 0.03 Å, which soften the turning of an X–H, so that a free H₂'s or HF's reads up to about 200i cm⁻¹. "}, "known_errors": ["This sort of step hasn't been checked against measurements. Where 17 of our saddles' energies from the gas were set against experiments, mostly for small molecules on silicon and metals, r²SCAN+rVV10 was off by 0.38 eV on average (70% of their mean size), and too low in 16. On the same structures the error was 0.30 eV (55%) in rev-vdW-DF2, 0.28 eV (51%) in RPBE. These checks, and any counts of repeated searches, are from calculations in our DFT code, another code. On our DFT code's structures for 81 cases, VASP's barriers and energies differed from that code's by a mean 0.016 eV in r²SCAN+rVV10 (1.4% of their mean size), by 0.009 eV or less in HSE06-D3(BJ) and RPBE (under 1%), and by 0.031 eV in rev-vdW-DF2 (3%). In the 38 quickest of 64 cases that were repeated whole, r²SCAN+rVV10's values differed by a median 0.013 eV (1%). But three of those searches ended with another path or site, and had values up to fourfold, or 1.5 eV, apart.", "In our DFT code, a finer k-mesh moved barriers and reaction energies by under 0.01 eV on average (under 1%), and by 0.17 eV at most.", "Energies are electronic ones, extrapolated to no smearing, with no zero-point, thermal or entropy terms and no spin–orbit coupling. They hold for this slab and coverage, and the slab's size wasn't varied for this case."], "doubts": ["Some of these results are doubtful; see the notes after them."], "reacting_bonds": {"site_and_mechanism": "from a CH₃ bonded to one Ga", "bonds_to_form": ["O121–H114"], "bonds_to_break": ["C113–H114"]}, "outcome": "One saddle was found on the path.", "values": [{"quantity": "barrier", "definition": "The energy of the saddle less that of the path's start.", "eV": {"r²SCAN+rVV10": 0.37, "HSE06-D3(BJ)": 0.34, "rev-vdW-DF2": 0.35, "RPBE": 0.2}, "agreement": "The slab's 3 methods with dispersion span 0.03 eV, or 8% of r²SCAN+rVV10's value.", "zero_point_term_to_add_eV": {"r²SCAN+rVV10": -0.05}}, {"quantity": "saddle's energy from the gas", "definition": "The energy of the saddle less that of the reactants apart. It's negative where the saddle lies below the gas's level.", "eV": {"r²SCAN+rVV10": -0.23, "HSE06-D3(BJ)": -0.19, "rev-vdW-DF2": -0.27, "RPBE": -0.09}, "agreement": "The slab's 3 methods with dispersion agree on the sign, and span 0.08 eV, or 35% of r²SCAN+rVV10's value. RPBE, without dispersion, has the same sign as r²SCAN+rVV10.", "zero_point_term_to_add_eV": {"r²SCAN+rVV10": 0.04}}, {"quantity": "reverse barrier", "definition": "The energy of the saddle less that of the path's end.", "eV": {"r²SCAN+rVV10": 0.79, "HSE06-D3(BJ)": 0.73, "rev-vdW-DF2": 0.76, "RPBE": 0.61}, "agreement": "The slab's 3 methods with dispersion span 0.06 eV, or 8% of r²SCAN+rVV10's value.", "zero_point_term_to_add_eV": {"r²SCAN+rVV10": -0.01}}, {"quantity": "adsorption energy", "definition": "The energy of the path's start less that of the reactants apart. It's negative where the gas binds, before it reacts. That state is only where the aimed path led, and no other place was searched.", "eV": {"r²SCAN+rVV10": -0.6, "HSE06-D3(BJ)": -0.54, "rev-vdW-DF2": -0.62, "RPBE": -0.28}, "agreement": "The slab's 3 methods with dispersion agree on the sign, and span 0.08 eV, or 13% of r²SCAN+rVV10's value. RPBE, without dispersion, has the same sign as r²SCAN+rVV10.", "zero_point_term_to_add_eV": {"r²SCAN+rVV10": 0.09}}, {"quantity": "reaction energy", "definition": "The energy of the products apart less that of the reactants apart. It's negative where the step releases energy. The surface after was relaxed from this path's end, and may not be in its lowest form.", "eV": {"r²SCAN+rVV10": -0.76, "HSE06-D3(BJ)": -0.71, "rev-vdW-DF2": -0.82, "RPBE": -0.78}, "agreement": "The slab's 3 methods with dispersion agree on the sign, and span 0.11 eV, or 14% of r²SCAN+rVV10's value. RPBE, without dispersion, has the same sign as r²SCAN+rVV10.", "zero_point_term_to_add_eV": {"r²SCAN+rVV10": -0.01}}, {"quantity": "reaction energy before anything leaves", "definition": "The energy of the path's end less that of the reactants apart.", "eV": {"r²SCAN+rVV10": -1.02, "HSE06-D3(BJ)": -0.92, "rev-vdW-DF2": -1.03, "RPBE": -0.7}, "agreement": "The slab's 3 methods with dispersion agree on the sign, and span 0.11 eV, or 11% of r²SCAN+rVV10's value. RPBE, without dispersion, has the same sign as r²SCAN+rVV10.", "zero_point_term_to_add_eV": {"r²SCAN+rVV10": 0.05}}, {"quantity": "desorption energy of what leaves", "definition": "The energy of the products apart less that of the path's end. It includes the surface's relaxation afterwards, and no barrier to it was searched for.", "eV": {"r²SCAN+rVV10": 0.27, "HSE06-D3(BJ)": 0.21, "rev-vdW-DF2": 0.21, "RPBE": -0.08}, "agreement": "The slab's 3 methods with dispersion agree on the sign, and span 0.06 eV, or 22% of r²SCAN+rVV10's value. RPBE, without dispersion, has the opposite sign to r²SCAN+rVV10.", "zero_point_term_to_add_eV": {"r²SCAN+rVV10": -0.06}}], "rate_constants": {"about": "log₁₀ of rates in s⁻¹ over one saddle at one site, by harmonic transition-state theory. Each takes its method's energies, and r²SCAN+rVV10's quantum vibrations of the atoms that the zero-point terms cover, with those under 50 cm⁻¹ raised to that. The spread is that of the methods with dispersion. It isn't the whole error, since tunnelling, other paths, anharmonic motion and the other atoms' entropy are left out. None is given where a barrier is too low for the theory, or from a molecule that the method binds by under 3kT. They haven't been checked against measurements, and aren't rates of growth or etching.", "tables": [{"of": "From the path's start over the saddle. The molecule can desorb instead, so this doesn't rank gases by how readily they react.", "rates": [{"celsius": 100, "log10_per_second": {"r²SCAN+rVV10": 9.3, "HSE06-D3(BJ)": 9.7, "rev-vdW-DF2": 9.5, "RPBE": 11.6}, "spread_in_decades": 0.4}, {"celsius": 200, "log10_per_second": {"r²SCAN+rVV10": 10.3, "HSE06-D3(BJ)": 10.6, "rev-vdW-DF2": 10.5, "RPBE": null}, "spread_in_decades": 0.3}, {"celsius": 300, "log10_per_second": {"r²SCAN+rVV10": 11.0, "HSE06-D3(BJ)": 11.2, "rev-vdW-DF2": 11.1, "RPBE": null}, "spread_in_decades": 0.2}, {"celsius": 400, "log10_per_second": {"r²SCAN+rVV10": 11.5, "HSE06-D3(BJ)": 11.7, "rev-vdW-DF2": 11.6, "RPBE": null}, "spread_in_decades": 0.2}]}, {"of": "Backwards from the path's end over the saddle. The molecule can desorb instead, so this doesn't rank gases by how readily they react.", "rates": [{"celsius": 100, "log10_per_second": {"r²SCAN+rVV10": 2.0, "HSE06-D3(BJ)": 2.9, "rev-vdW-DF2": 2.4, "RPBE": null}, "spread_in_decades": 0.9}, {"celsius": 200, "log10_per_second": {"r²SCAN+rVV10": 4.2, "HSE06-D3(BJ)": 4.9, "rev-vdW-DF2": 4.5, "RPBE": null}, "spread_in_decades": 0.7}, {"celsius": 300, "log10_per_second": {"r²SCAN+rVV10": 5.6, "HSE06-D3(BJ)": 6.2, "rev-vdW-DF2": 5.9, "RPBE": null}, "spread_in_decades": 0.6}, {"celsius": 400, "log10_per_second": {"r²SCAN+rVV10": 6.6, "HSE06-D3(BJ)": null, "rev-vdW-DF2": null, "RPBE": null}}]}]}, "notes": ["A separate search over sites and conformers found no product of this equation alone that lies more than 0.05 eV below this path's.", "HSE06-D3(BJ)'s exact exchange is on VASP's coarser grid (PRECFOCK = Fast). "], "states": {"about": "All of these are r²SCAN+rVV10's, unless a key names another method. An atom's number is its place in the cell, and a bonded neighbour is any atom within about 1.3 times the sum of the covalent radii, which at a saddle can be a mere contact. Energies count from the surface before the step, with any arriving gas far away. An imaginary wavenumber is from DFT's curvature along a direction that the optimiser's model gave, so its size is roughly a lower limit. Stiff vibrations are the harmonic ones above 1300 cm⁻¹, of the atoms around the reacting bonds alone. An atom's moment is that within its Voronoi cell. A slab's gap and edges are those of the whole thin slab at its k-points, surface states and underside included, so they aren't the material's own. Where a molecule has no bound empty level, its LUMO is a state of its box. The dipole is the whole cell's, and is positive where its positive end is on top. Bader's charges are from VASP's smooth valence density, in basins that critic2 found, and in tests lay up to 0.23 e from those of our DFT code (about 6% of Si's, and 10% of H's). ", "in_order": [{"state": "the surface before the step", "is": "a minimum", "lengths_Å": {"C113–H114": 1.09}, "stiff_vibrations_per_cm": [1439, 1442, 3028, 3107, 3129], "bonded_neighbours_Å": {"C113": "H116 1.09, H115 1.09, H114 1.09, Ga112 1.95", "H114": "C113 1.09"}, "bader_charges_e": {"C113": -0.39, "H114": -0.01}, "gap_eV": {"r²SCAN+rVV10": 5.27, "HSE06-D3(BJ)": 6.05}, "band_edges_from_the_vacuum_eV": {"r²SCAN+rVV10": {"highest_filled": -6.75, "lowest_empty": -1.49}, "HSE06-D3(BJ)": {"highest_filled": -7.37, "lowest_empty": -1.32}}, "dipole_e_Å": 0.03}, {"state": "the arriving gas", "is": "a molecule of HO", "stiff_vibrations_per_cm": [3693], "bonded_neighbours_Å": {"O121": "H122 0.97"}, "bader_charges_e": {"O121": -0.61}, "moments_muB": {"molecule": 1.0, "O121": 0.95}, "homo_lumo_gap_eV": {"r²SCAN+rVV10": 2.33, "HSE06-D3(BJ)": 4.09}}, {"state": "the path's start", "is": "a minimum", "energy_eV": -0.6, "lengths_Å": {"O121–H114": 5.41, "C113–H114": 1.09}, "stiff_vibrations_per_cm": [1442, 1444, 3030, 3110, 3126, 3253], "bonded_neighbours_Å": {"C113": "H116 1.09, H115 1.09, H114 1.09, Ga112 1.94", "H114": "C113 1.09", "O121": "H122 1.00"}, "bader_charges_e": {"C113": -0.26, "H114": -0.04, "O121": -0.69, "sum over the atoms from the gas": -0.02}, "moments_muB": {"cell": 1.0, "O121": 0.92}, "gap_eV": {"r²SCAN+rVV10": 0.42, "HSE06-D3(BJ)": 1.71}, "dipole_e_Å": 0.07}, {"state": "the saddle", "is": "a saddle", "energy_eV": -0.23, "lengths_Å": {"O121–H114": 2.18, "C113–H114": 1.1}, "angles_deg": {"C113–H114–O121": 158}, "stiff_vibrations_per_cm": [1419, 1440, 2970, 3088, 3134, 3636], "bonded_neighbours_Å": {"C113": "H116 1.09, H115 1.09, H114 1.10, Ga112 1.95", "H114": "C113 1.10", "O121": "H122 0.98"}, "bader_charges_e": {"C113": -0.36, "H114": 0.05, "O121": -0.67}, "moments_muB": {"cell": 1.0, "O121": 0.9}, "gap_eV": {"r²SCAN+rVV10": 1.74, "HSE06-D3(BJ)": 2.89}, "dipole_e_Å": -0.06}, {"state": "the path's end", "is": "a minimum", "energy_eV": -1.02, "lengths_Å": {"O121–H114": 0.97, "C113–H114": 2.36}, "stiff_vibrations_per_cm": [1364, 1640, 3099, 3197, 3693, 3778], "bonded_neighbours_Å": {"C113": "H116 1.09, H115 1.09, Ga112 1.93", "H114": "O121 0.97", "O121": "H122 0.97, H114 0.97"}, "bader_charges_e": {"C113": -0.5, "H114": 0.63, "O121": -1.28}, "moments_muB": {"cell": 1.0, "C113": 0.73}, "gap_eV": {"r²SCAN+rVV10": 3.09, "HSE06-D3(BJ)": 3.83}, "dipole_e_Å": 0.01}, {"state": "the surface after the step", "is": "a minimum", "stiff_vibrations_per_cm": [1365, 3097, 3195], "bonded_neighbours_Å": {"C113": "H115 1.09, H116 1.09, Ga112 1.92"}, "bader_charges_e": {"C113": -0.45}, "moments_muB": {"cell": 1.0, "C113": 0.77}, "gap_eV": {"r²SCAN+rVV10": 3.11, "HSE06-D3(BJ)": 3.86}, "band_edges_from_the_vacuum_eV": {"r²SCAN+rVV10": {"highest_filled": -5.97, "lowest_empty": -2.86}, "HSE06-D3(BJ)": {"highest_filled": -6.46, "lowest_empty": -2.61}}, "dipole_e_Å": 0.01}, {"state": "the leaving gas", "is": "a molecule of H₂O", "lengths_Å": {"O121–H114": 0.96}, "stiff_vibrations_per_cm": [1634, 3781, 3884], "bonded_neighbours_Å": {"H114": "O121 0.96", "O121": "H122 0.96, H114 0.96"}, "bader_charges_e": {"H114": 0.62, "O121": -1.23}, "homo_lumo_gap_eV": {"r²SCAN+rVV10": 7.2, "HSE06-D3(BJ)": 7.96}}]}, "structures": {"about": "Positions in Å of the reacting groups and the atoms that hold them, with the vacuum along +z. The slab is periodic in its plane, so two bonded atoms may be printed a cell apart. The minima and saddles are r²SCAN+rVV10's.", "the path's start": "Ga112 2.75 11.37 15.18; C113 2.84 9.54 15.83; H114 1.87 9.25 16.22; H115 3.58 9.42 16.63; H116 3.10 8.84 15.03; O121 -2.66 6.52 15.07; H122 -1.79 6.04 14.98", "the saddle": "Ga112 2.62 11.28 15.18; C113 2.58 9.40 15.68; H114 1.53 9.09 15.64; H115 2.95 9.22 16.69; H116 3.15 8.78 14.99; O121 -0.21 7.78 15.77; H122 0.12 6.92 15.44", "the path's end": "Ga112 2.69 11.38 15.19; C113 2.82 9.56 15.80; H114 0.52 9.10 15.54; H115 2.90 9.29 16.85; H116 2.90 8.70 15.13; O121 -0.24 8.86 15.00; H122 0.13 8.27 14.33"}, "notes_on_the_results": {"doubts": ["Another proposed path, which might be lower, came to nothing in DFT. It reacted in another way first.", "At the saddle none of the step's own bonds is clearly forming or breaking: each is either well beyond a bond's length or little changed by the unstable mode, in which H122 moves most. So it's either a very loose saddle or that of another motion on the way, such as a group's turning. Values that rest on it are this path's, and a better path may lie lower.", "The radical takes a hydrogen bond from a surface OH at the path's start, but not at its top saddle. "]}, "run_times": ["search for the lowest product with the learned potential PET-MAD and D3(BJ), 2 runs (122 to 125 atoms): 257 to 633 s each on 16 vCPUs (AMD EPYC).", "first guesses at the step's saddles with the learned potential PET-MAD and D3(BJ) (125 atoms): 324 s on 16 vCPUs (Intel Xeon).", "relaxations with a learned potential, and not DFT (120 atoms): 46 s on one shared H100.", "checks of the proposed structures with the learned potential PET-MAD and D3(BJ) (125 atoms): 81 s on 8 vCPUs (AMD EPYC).", "r²SCAN+rVV10 relaxation in VASP, with the learned potential PET-MAD choosing the steps, 11 runs (112 to 120 atoms): 387 to 1,722 s each on 32 vCPUs (AMD EPYC, Intel Xeon).", "r²SCAN+rVV10 single point in VASP, after a rough start in RPBE, 14 runs (112 to 122 atoms): 318 to 2,005 s each on 32 vCPUs (AMD EPYC, Intel Xeon).", "r²SCAN+rVV10 relaxation of a molecule in VASP, with the learned potential PET-MAD choosing the steps, 3 runs (2 to 13 atoms): 82 to 1,090 s each on 8 vCPUs (AMD EPYC).", "r²SCAN+rVV10 single point of a molecule in VASP, after a rough start in RPBE, 3 runs (2 to 13 atoms): 134 to 241 s each on 8 vCPUs (AMD EPYC).", "r²SCAN+rVV10 search for saddles and their ends in VASP, with the learned potential PET-MAD choosing the steps (122 atoms): 42,072 s on 32 vCPUs (AMD EPYC).", "rev-vdW-DF2 single point of a molecule in VASP, after a rough start in RPBE, 2 runs (2 to 3 atoms): 40 to 171 s each on 8 vCPUs (AMD EPYC).", "RPBE single point of a molecule in VASP, after a rough start in RPBE, 2 runs (2 to 3 atoms): 20 to 95 s each on 8 vCPUs (AMD EPYC).", "HSE06-D3(BJ) single point of a molecule in VASP, after a rough start in RPBE, 2 runs (2 to 3 atoms): 28 to 84 s each on 8 vCPUs (AMD EPYC).", "rev-vdW-DF2 single point in VASP, after a rough start in RPBE, 5 runs (119 to 122 atoms): 244 to 2,437 s each on 16 vCPUs (AMD EPYC, Intel Xeon).", "RPBE single point in VASP, after a rough start in RPBE, 5 runs (119 to 122 atoms): 302 to 1,651 s each on 16 vCPUs (AMD EPYC, Intel Xeon).", "HSE06-D3(BJ) single point in VASP, after a rough start in RPBE, 5 runs (119 to 122 atoms): 396 to 2,616 s each on 32 vCPUs (AMD EPYC, Intel Xeon).", "r²SCAN+rVV10 force constants by finite differences in VASP, 5 runs (119 to 122 atoms): 2,947 to 11,080 s each on 32 vCPUs (AMD EPYC, Intel Xeon).", "r²SCAN+rVV10 force constants by finite differences in VASP, 2 runs (2 to 3 atoms): 506 to 963 s each on 8 vCPUs (AMD EPYC, Intel Xeon)."]}